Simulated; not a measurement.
{"fragment": "AlH3(N(CH3)3)", "formula": "AlC3H12N", "face": "IrAl(110)", "about": "Part of a network of reactions for the thermal atomic layer deposition of IrAl on itself. The slab was cut from the crystal at rev-vdW-DF2's lattice (a = 3.006 Å), and is 6.5 Å thick, with its lowest 50% of atoms held and Al and Ir outermost. In rev-vdW-DF2 it had the lowest surface energy, by only 1 to 3%, of 8 endings of 5 low-index faces that aren't polar, each in its smallest cell, at chemical potentials midway between those of the film's equilibria with its two neighbouring solids. In rev-vdW-DF2's tests of this slab with Cl, CO and an adatom, a finer k-mesh than the energies' moved an energy of adsorption by up to 0.04 eV (2.2%), a wider cell (where the site was the same) by 0.02 eV (1.0%), and more held layers by 0.08 eV (4.1%), where the percentages are of those energies' mean size.", "method": "Plane-wave PAW DFT. rev-vdW-DF2 made the structures and vibrations, from starts that learned potentials proposed, and r²SCAN+rVV10, optB88-vdW and RPBE are single points on those structures. optB88-vdW is close kin to rev-vdW-DF2, so their agreement shows little, and RPBE has no dispersion, so it binds large fragments too weakly. A star marks what is adsorbed. Each fragment is alone in its cell on a clean face, where a film that grows is crowded and rough. Energies are electronic, with no zero-point energy unless they say so. The slab is Al32Ir32, with its lowest 32 atoms held, in a cell of 1.02 nm² by 25 Å, with a dipole correction. Its k-mesh is 2×2 shifted for structures and 3×3 for energies, which are extrapolated from a Gaussian smearing of 0.2 eV. Each energy had a search for lower electronic states. rev-vdW-DF2's also tested for a magnet, and the other methods have spin only where it found one. Free molecules and solids were relaxed in rev-vdW-DF2 too, in cells and meshes of their own, and each method has one cutoff for them and the slab. Atoms count as bonded within 1.22 times the sum of their covalent radii plus 0.1 Å, and hollows of different stacking aren't told apart. Wavenumbers are with the slab held still, so by the reduced mass the stretch of a bond to one of its atoms is too low, by up to about half where that atom is much the lighter.", "search": "The learned potential PET-MAD relaxed 112 starts, which were made by bringing the free molecule down onto the face, and as that could put its centre on the slab, 72 more that were docked. It then tried 96 changes to the lowest. Another learned potential relaxed 144 more starts. DFT relaxed 4 of the proposed structures.", "known_errors": ["Against 9 binding energies of H, O and small molecules on Ru, Rh and Ir, derived from measurements, the mean absolute error was 0.33 eV (29% of the mean size) in rev-vdW-DF2, 0.49 (43%) in r²SCAN+rVV10, 0.33 (29%) in optB88-vdW and 0.29 (25%) in RPBE. In rev-vdW-DF2, all of them were too strong. RPBE's error is mostly that of NH₃ and two alkanes, which it binds too weakly or not at all. In rev-vdW-DF2, 7 differences between them of over 0.2 eV (0.61 on average) were 25% off, and 100% had the right sign. So rev-vdW-DF2 missed our pass mark (0.2 eV and 25%, with differences under 50% off and 85% right in sign). Trends between faces are barely tested. No measured case had a halogen, a precursor or a large ligand, or was on Mo or a compound.", "In all 26 whole reactions that were checked against tabulated enthalpies (of metal halides, carbonyls and RuO₄), all four methods put the way from the gaseous precursor to the film too far uphill, by a mean 1.6 to 1.9 eV a molecule (47% to 57% of the mean size). Their spread doesn't show this error, and how it's shared among the steps is unknown.", "A random 75 early fragments were searched again, about three times as hard and from another seed. In rev-vdW-DF2 that found a state over 0.1 eV lower (3% of a mean formation energy) in 6 of them, by at most 0.8 eV. The larger ones among them had had about 50 to 65 starts on PET-MAD, where later ones have 112."], "first_starts_that_became_something_else_on_PET-MAD": {"AlH2(N(CH3)3)* + H*": 19, "AlH(N(CH3)3)* + 2 H*": 4}, "adsorption_energy_eV": {"reaction": "AlH3(N(CH3)3)(g) → AlH3(N(CH3)3)*", "rev-vdW-DF2": -3.66, "r²SCAN+rVV10": -4.23, "optB88-vdW": -3.49, "RPBE": -2.75, "range": "1.48 eV, 42% of their mean size (0.74 eV without RPBE)", "signs": "agree"}, "formation_energy_eV": {"reaction": "Al(solid) + 3 CH4(g) + NH3(g) → AlH3(N(CH3)3)* + 1.5 H2(g)", "rev-vdW-DF2": -1.06, "r²SCAN+rVV10": -1.3, "optB88-vdW": -1.1, "RPBE": 0.62, "range": "1.92 eV, 188% of their mean size (0.24 eV without RPBE)", "signs": "differ, but only by RPBE's"}, "desorption": {"about": "Whole, by detailed balance with an ideal gas, assuming that every collision sticks with no barrier, on 15 sites a nm². It may react sooner. The adsorbate's atoms vibrate harmonically on a rigid slab, with imaginary modes and those under 50 cm⁻¹ raised to that, which understates the entropy of what is loosely bound.", "°C": [200, 300, 400], "rev-vdW-DF2_zero_point_change_on_adsorbing_eV": 0.04, "free_energy_of_adsorption_at_10_Pa_eV": {"rev-vdW-DF2": [-2.35, -2.09, -1.84], "r²SCAN+rVV10": [-2.92, -2.66, -2.41], "optB88-vdW": [-2.18, -1.92, -1.67], "RPBE": [-1.44, -1.18, -0.93]}, "log10_rate_constant_per_s": {"rev-vdW-DF2": [-21.1, -14.5, -9.9], "r²SCAN+rVV10": [-27.2, -19.5, -14.2], "optB88-vdW": [-19.3, -13.0, -8.6], "RPBE": [-11.4, -6.5, -3.1], "range": [15.8, 13.0, 11.1], "range_without_RPBE": [7.9, 6.5, 5.6]}}, "in_rev-vdW-DF2": {"bonded": "Al to 2 Al and 2 Ir; H to 1 Ir (×2)", "bonds_to_the_slab_Å": {"Al1–Ir(s)": [2.51, 2.51], "Al1–Al(s)": [2.91, 3.13], "H15–Ir(s)": [1.65], "H17–Ir(s)": [1.65]}, "own_bonds_Å": {"Al1–N6": 2.08, "C2–N6": 1.49, "N6–C7": 1.49, "N6–C11": 1.49, "Al1–H15": 2.01, "Al1–H16": 1.6, "Al1–H17": 2.01}, "bader_charge_e": 0.89, "bader_charges_e": {"Al1": 2.18, "C2": 0.28, "N6": -1.13, "C7": 0.26, "C11": 0.28}, "work_function_eV": {"clean": 5.22, "with_it": 3.45}, "d_band_centre_of_the_bonded_atoms_when_clean_eV": -1.69, "largest_move_of_a_slab_atom_Å": 0.21, "wavenumbers_cm-1": "49 52 59 121 164 167 212 223 250 273 289 296 323 364 416 418 503 575 687 705 716 804 973 978 1030 1082 1084 1214 1216 1228 1386 1388 1424 1425 1432 1440 1453 1453 1465 1798 1921 1929 2913 2931 2934 2990 3013 3014 3016 3044 3045", "poses_and_their_eV_above_it_on_the_structures_mesh": [["Al to 2 Al and 2 Ir; H to 1 Ir (×2)", 0.0], ["Al to 2 Al and 2 Ir; H to 1 Ir (×2)", 0.03]], "structure_Å": "Al1 0.00 0.00 1.94; C2 1.56 0.38 4.31; H3 2.28 0.96 3.72; H4 0.70 1.01 4.55; H5 2.05 0.03 5.24; N6 1.11 -0.79 3.51; C7 2.30 -1.62 3.18; H8 2.78 -1.97 4.11; H9 1.99 -2.50 2.58; H10 3.02 -1.04 2.59; C11 0.16 -1.60 4.31; H12 0.65 -1.94 5.23; H13 -0.15 -2.48 3.72; H14 -0.72 -1.00 4.55; H15 1.12 1.62 1.54; H16 -1.03 0.73 2.93; H17 -1.16 -1.59 1.54; Al(s) -1.68 1.19 -0.12; Al(s) 1.92 -1.35 -0.13; Ir(s) 1.03 1.15 -0.04; Ir(s) -0.74 -1.36 -0.04"}, "run_times": ["a search for a fragment's poses with the learned potential PET-MAD (81 atoms): 1,036 s on 16 vCPUs (Intel Xeon).", "relaxations with a learned potential, and not DFT (81 atoms): 29 s on one shared H100.", "rev-vdW-DF2 relaxation of a slab, 5 runs (64 to 81 atoms): 18 to 616 s each on 16 vCPUs (AMD EPYC, Intel Xeon).", "rev-vdW-DF2 single point on a slab, with a search for lower electronic states, 3 runs (64 to 81 atoms): 13 to 378 s each on 16 vCPUs (AMD EPYC, Intel Xeon).", "r²SCAN+rVV10 single point on a slab, with a search for lower electronic states, 2 runs (64 to 81 atoms): 79 to 96 s each on 16 vCPUs (AMD EPYC).", "optB88-vdW single point on a slab, with a search for lower electronic states, 2 runs (64 to 81 atoms): 30 to 41 s each on 16 vCPUs (AMD EPYC).", "RPBE single point on a slab, with a search for lower electronic states, 2 runs (64 to 81 atoms): 19 to 98 s each on 16 vCPUs (AMD EPYC, Intel Xeon).", "rev-vdW-DF2 force constants of an adsorbate by finite differences in the DFT code, 3 runs (81 atoms): 287 to 367 s each on 16 vCPUs (AMD EPYC)."]}